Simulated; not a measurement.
{"formula": "AgSn", "space_group": "Cmcm", "property": "optical response and colour of a metal", "method": {"name": "r²SCAN", "program": "dft", "known_error": "In our tests on 21 metals, its reflectance near 633 nm missed the measured one by 4 percentage points in the median, but by 19 to 28 in copper, TiN and AuAl₂, and in an earlier test by 38 in VN."}, "notes": ["The spectrum is that of independent particles, without local fields or spin–orbit coupling. The free electrons' damping isn't calculated, but taken as 0.1 eV. The transitions between bands are smeared by 0.1 eV, and their lifetimes, which would smooth peaks and dips, are left out.", "A reflectance is a flat surface's at normal incidence, and the colour is that of its mirror reflection in daylight. They and ε are means over polarisations. The film is free-standing and has that mean ε, and the sunlight is AM1.5G. The sphere is far smaller than the wavelength, and a value for a range is a mean over photon energy.", "r²SCAN puts the filled d bands of Ag too high, so any transitions from them begin too low, in a true metal by some tenths of an eV.", "The lowest plasmon is taken as the first energy at which ε₁ rises through zero with an ε₂ under 2, or under 5 if that zero is sharp. The strongest peak of energy loss can lie far higher. Over 8 eV ε₁ often grazes zero, so the plasmon can be many eV wide, and another zero could have counted. Its energy hasn't been tested against measurement.", "The remaining notes are on the crystal's structure and ground state.", "r²SCAN puts grey tin, the reference for Sn, about 0.1 eV per atom too far below white tin, the metal (against the real difference in Mehl et al., arXiv:2010.07168). So a metal's formation energy can be about 0.1 eV too high for each Sn atom, as our fit to measured intermetallics also finds, with a wide scatter. That changes its energy above the hull only where elemental Sn is a competing phase."], "caution": "The crystal's structure or ground state is in some doubt; see the notes after the results.", "structure": {"cell": {"a": 3.71, "b": 10.615, "c": 4.499}, "sites": [["Ag", "4c", 0, 0.0841, 0.25], ["Sn", "4c", 0, 0.3561, 0.25]], "relaxed_in": "r²SCAN", "starting_structure": "a calculated one from the Alexandria database"}, "values": {"unscreened_plasma_energy_of_free_electrons_eV": 7.56, "least_unscreened_plasma_energy_over_polarisations_eV": 7.25, "polarisation_of_plasmon_and_onset": "along a", "lowest_plasmon_eV": 10.96, "interband_onset_eV": null, "reflectance_percent": {"450 nm": 73, "550 nm": 75, "633 nm": 75, "650 nm": 76}, "permittivity_at_633_nm": {"ε1": -22, "ε2": 21}, "interband_ε2": {"0.5 eV": 54, "0.75 eV": 54, "1 eV": 58, "1.25 eV": 43, "1.5 eV": 32, "2 eV": 20, "3 eV": 9.8, "5 eV": 3.3}, "plasmonic_quality_−ε1/ε2_at_633_nm": 1.0, "colour_CIELAB": {"L*": 89, "a*": 0, "b*": 1, "C*": 1}, "sunlight_absorbed_by_an_opaque_piece_percent": 22, "daylight_through_a_10_nm_film_percent": 18, "width_of_hyperbolic_range_eV": 0.0, "absorption_of_a_small_sphere_in_water_um2_per_um3": {"400 to 700 nm": 11, "700 to 1350 nm": 2.4}, "mean_interband_ε2_from_800_to_2500_nm": 49}, "ground_state": {"method": "r²SCAN", "program": "dft", "energy_above_hull_meV_per_atom": 130, "magnetic_order": "none"}, "notes_on_the_results": {"notes": ["The free electrons' plasma energy is 7.56 eV (8.1 along a, 7.3 along b and 7.3 along c). The plasmon is given for light polarised along a, where the crystal conducts best. With the transitions between bands, the lowest plasmon lies at 10.96 eV, where that polarisation's ε₁ rises through zero and ε₂, with the free electrons' part, is 0.86.", "Up to 8 eV, the mean ε₂ of the transitions between bands has a local peak of 56 at 0.9 eV. For light polarised along a, the ε₂ of the transitions between bands is already over 1 at 0.3 eV, the lowest energy that is looked at, so no onset is given. A clear window, in which it stays under 1 just above the plasmon, is looked for only where the plasmon lies under 5 eV.", "At 633 nm, by axis, ε is −31 + 24i along a, −24 + 23i along b and −11 + 17i along c. Depending on the polarisation, it reflects 82% along a, 78% along b and 66% along c, a contrast of 15 points by the unrounded values.", "The absorption of a small sphere of it in water has no strong, clear peak between 0.5 and 5 eV, but rises to 161 μm² per μm³ by 5 eV. The sphere's plasmon needs ε₁ near −3.5 and a small ε₂.", "The remaining notes are on the crystal's structure and ground state.", "Another structure of this formula, one built by analogy with a form of AuSn, in space group P6_3/mmc, lies 30 meV per atom below the crystal."]}, "run_times": {"this_property": ["r²SCAN single point with independent-particle optics (4 atoms, 672 k-points, 336-point k-mesh for the optics, 61 bands, k·p interpolation between the k-points): 45 s on 4 vCPUs (Intel Xeon)."]}}